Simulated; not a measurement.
{"formula": "Y8IrAg2", "space_group": "C2/m", "property": "Mössbauer parameters", "of": {"nucleus": "193Ir"}, "method": {"name": "r²SCAN", "program": "dft", "known_error": "These runs use the DFT code's usual PAW data, as the ground state did."}, "notes": ["The hyperfine field rests on the calculated magnetic order, leaves out its orbital and dipolar parts, which can be as large, and isn't given as a value. It has hardly been tested at this nucleus, and may be several times off.", "Spin–orbit coupling is left out, which can move the gradients at and beside Ir. In our tests it moved some heavy elements' by next to nothing, and Bi's in Bi₂Se₃ by over half.", "The gradients are those of the magnetic state, whose order, uneven filling of the orbitals or slight distortion can give a site a gradient or an asymmetry that the structure's symmetry forbids."], "caution": "The crystal's structure or ground state is in some doubt; see the notes after the results.", "values": {"sites": {"Ir": {"isomer_shift_mm_per_s": 2.17, "quadrupole_splitting_mm_per_s": -2.1, "Vzz_1e21_V_per_m2": -12.9, "asymmetry": 0.57, "Vzz_axis": "along b", "contact_hyperfine_field_T": null}}}, "structure": {"cell": {"a": 17.582, "b": 5.224, "c": 6.825, "beta": 107.49}, "sites": [["Y", "4i", 0.0889, 0, 0.4308], ["Y", "4i", 0.1608, 0, 0.9712], ["Y", "4i", 0.2995, 0, 0.6849], ["Y", "4i", 0.471, 0, 0.2061], ["Ir", "2a", 0, 0, 0], ["Ag", "4i", 0.3163, 0, 0.2799]], "relaxed_in": "r²SCAN", "starting_structure": "a calculated one from the Alexandria database"}, "ground_state": {"method": "r²SCAN", "program": "dft", "energy_above_hull_meV_per_atom": 35, "magnetic_order": "ferromagnetic", "kind_of_order_is_decided_in_this_method": false}, "notes_on_the_results": {"notes": ["The parameters are for atoms at rest. Velocities are for the γ ray of 73 keV. The splitting has the sign of eQVzz, for the ground level's tabulated quadrupole moment Q of +751 mb (Stone, IAEA, INDC(NDS)-0833, 2021).", "At Ir the calculation gives a contact hyperfine field of +14.4 T, counted as positive along the crystal's net spin moment.", "By Löwdin's projections in the DFT code, Ir's d orbitals hold 8.08 electrons, and dxy + dx²−y² − (dxz + dyz)/2 − dz² is −0.05, with z along the axis of Vzz. These counts move charge from anions to cations, so they compare only between sites with like neighbours, and to about 0.03 electron. A positive imbalance makes Vzz more positive, but uneven p orbitals, which aren't counted, often outweigh it.", "The isomer shift is against Ir metal, from the density at the nucleus by a straight line that is fitted to the measured shifts of 7 sites. So few sites make the known error itself unsure, and five of them are complex ions, which we calculated in salts of our own choice.", "The remaining notes are on the crystal's structure and ground state.", "The magnetic order is undecided, since a rougher run with opposed spins, which are slight within the atomic spheres, ended near or below parallel spins and wasn't followed up. DFT often gives a metal weak moments that the real one lacks, so this one's may not be real."]}, "run_times": {"this_property": ["r²SCAN single point with electric field gradients (11 atoms, 648 k-points, spin-polarised): 1.8 min on 16 vCPUs (Intel Xeon).", "r²SCAN single point with electric field gradients on a coarser k-mesh as a check (11 atoms, 320 k-points, spin-polarised): 95 s on 16 vCPUs (Intel Xeon).", "r²SCAN single point (11 atoms, 320 k-points, spin-polarised): 64 s on 16 vCPUs (AMD EPYC).", "Together these used 71 vCPU-minutes."]}}